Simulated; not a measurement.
{"formula": "KAgCO3", "space_group": "Pcca", "property": "elastic stiffness", "method": {"name": "r²SCAN, from the stresses under strains of about 1% with the atoms relaxed, at 0 K", "program": "dft", "known_error": "In our tests of r²SCAN on semiconductors and insulators without moments, the bulk modulus was typically 6% from the measured one (167 crystals), and the shear modulus 4%, mostly too high (57)."}, "notes": ["The constants are the independent ones, in Voigt's notation, with x along a and y in the plane of a and b.", "The first three moduli are a polycrystal's, as Hill's means of Reuss's and Voigt's bounds, and they give the sound speeds and the Debye temperature. The hydrostatic bulk modulus is a single crystal's, in the limit of zero pressure. The minimum conductivity is Cahill's estimate of what vibrations alone would carry in the same solid fully disordered, at high temperature, and isn't the crystal's.", "An elastically stable crystal can still have unstable vibrations.", "The remaining notes are on the crystal's structure and ground state.", "r²SCAN puts Cu's and Ag's filled d levels too high, so such a compound's gap is typically 0.8 to 1.5 eV too narrow, and can close."], "structure": {"cell": {"a": 5.687, "b": 10.29, "c": 5.882}, "sites": [["K", "4c", 0, 0.3615, 0.25], ["Ag", "4d", 0.25, 0, 0.1351], ["C", "4c", 0, 0.7453, 0.25], ["O", "4c", 0, 0.6216, 0.25], ["O", "8f", 0.1429, 0.1944, 0.6149]], "relaxed_in": "r²SCAN", "starting_structure": "a calculated one from the Materials Cloud three-dimensional crystals database, as copied in the data set Massive Atomic Diversity"}, "values": {"bulk_modulus_GPa": 39.4, "shear_modulus_GPa": 17.4, "young_modulus_GPa": 45.6, "poisson_ratio": 0.31, "elastically_stable": true, "elastic_constants_GPa": {"C11": 61.3, "C12": 33.1, "C13": 14.1, "C22": 126, "C23": 20.3, "C33": 60.0, "C44": 7.5, "C55": 15.3, "C66": 16.8}, "density_g_per_cm3": 3.99, "hydrostatic_bulk_modulus_GPa": 36.3, "bulk_modulus_bounds_GPa": [36.3, 42.5], "shear_modulus_bounds_GPa": [15.0, 19.9], "universal_anisotropy_index": 1.8, "bulk_over_shear_modulus": 2.26, "young_moduli_along_x_y_z_GPa": [51.2, 105, 55.3], "linear_compressibilities_along_x_y_z_per_TPa": [11.9, 2.74, 13.0], "longitudinal_sound_speed_km_per_s": 3.96, "transverse_sound_speed_km_per_s": 2.09, "mean_sound_speed_km_per_s": 2.34, "debye_temperature_K": 286, "minimum_lattice_thermal_conductivity_W_per_m_K": 0.77}, "measured": ["Measured on KAgCO3 (phase not stated): density 3.769 g/cm³."], "ground_state": {"method": "r²SCAN", "program": "dft", "energy_above_hull_meV_per_atom": 0, "magnetic_order": "none"}, "run_times": {"this_property": ["r²SCAN relaxation in a fixed cell for the elastic constants, 7 runs (24 atoms, 75 k-points): from 10 s (5 steps) to 38 s (6 steps) on 16 vCPUs, summing to 2.6 min."]}}